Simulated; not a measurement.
{"formula": "La2Ir4SnAs3", "space_group": "P-4m2", "property": "relaxed structure and formation energy", "method": {"name": "r²SCAN", "program": "our DFT code", "known_error": "On compounds other than oxides and halides in our tests, it missed measured formation enthalpies by 0.06 eV per atom and volumes by 1.6% on average. Its competing phases and elements may have used any of our builds. Put on one zero, their energies agreed within 0.13 meV per atom in nine of ten, but about one magnetic run in fifty ended in another state."}, "notes": ["A learned potential took the relaxation's first steps, and DFT finished it. No distortion of lower symmetry was looked for, except any that an order of spins or orbitals brings, so the crystal may be unstable against one.", "The values with spin–orbit coupling rest on a further run, with no atom moved. All the others leave it out. In our tests on six compounds, our DFT code and VASP differed by 0.01 eV per atom on average in the coupling's effect on the formation energy.", "The hull is built from a list of measured and predicted phases of these elements, in the same method. Most of those were relaxed by a learned potential and then loosely by DFT, which in a few left the potential's cell as it was.", "In our tests the cohesive energies of 22 transition metals missed by 0.4 eV per atom on average, and a compound carries its elements' errors in proportion.", "The states at the Fermi level are averaged over about 0.1 eV.", "A label such as Ir1 counts that element's sites, in the structure's order.", "Our list of phases has no other structure of this formula, so none was compared.", "r²SCAN puts grey tin, the reference for Sn, about 0.1 eV per atom too far below white tin, the metal (against the real difference in Mehl et al., arXiv:2010.07168). So a metal's formation energy can be about 0.1 eV too high for each Sn atom, as our fit to measured intermetallics also finds, with a wide scatter. That changes its energy above the hull only where elemental Sn is a competing phase."], "values": {"formation_energy_eV_per_atom": -0.792, "energy_above_hull_meV_per_atom": 77, "cohesive_energy_eV_per_atom": 5.61, "band_gap_eV": 0.0, "states_at_fermi_level_per_eV_per_atom": 0.56, "unenhanced_sommerfeld_coefficient_mJ_per_K2_per_mol_of_atoms": 1.31, "density_g_per_cm3": 11.92, "volume_Å3_per_atom": 19.36, "magnetic_order": "none", "formation_energy_with_spin_orbit_eV_per_atom": -0.779, "band_gap_with_spin_orbit_eV": 0.0, "states_at_fermi_level_with_spin_orbit_per_eV_per_atom": 0.52, "dimensions_of_bonding": 3, "is_polar": false, "nearest_neighbours_Å": {"Ir–As": 2.41, "Ir–Sn": 2.61, "La–As": 3.23}, "neighbours": {"La": "6 As (4 at 3.23 and 2 at 3.48 Å), 8 Ir (4 at 3.26 and 4 at 3.35 Å) and 2 Sn at 3.48 Å [LaAs₆ trigonal prism; 1 more As at 3.99 Å]", "Ir1 and Ir2": "4 As at 2.55 Å, 4 Ir at 3.01 Å and 4 La at 3.35 Å [IrAs₄ tetrahedron]", "Ir3": "3 As (1 at 2.41 and 2 at 2.61 Å), 2 Sn at 2.61 Å and 4 La at 3.26 Å", "Sn": "4 Ir at 2.61 Å, 4 As at 3.01 Å and 4 La at 3.48 Å", "As1": "4 Ir at 2.61 Å, 4 Sn at 3.01 Å and 4 La at 3.48 Å [distorted AsIr₄Sn₄La₄ cuboctahedron]", "As2": "5 Ir (1 at 2.41 and 4 at 2.55 Å) and 4 La at 3.23 Å"}, "lowest_mixture_of_other_formulas": [{"formula": "LaAs", "space_group": "Fm-3m", "share_of_atoms": 0.4, "formation_energy_eV_per_atom": -1.838, "structure_is_from": "the Materials Project"}, {"formula": "Ir", "share_of_atoms": 0.25}, {"formula": "IrSn", "space_group": "P6_3/mmc", "share_of_atoms": 0.2, "formation_energy_eV_per_atom": -0.253, "structure_is_from": "the Materials Project"}, {"formula": "IrAs2", "space_group": "P2_1/c", "share_of_atoms": 0.15, "formation_energy_eV_per_atom": -0.555, "structure_is_from": "the Materials Project"}], "energy_above_that_mixture_meV_per_atom": 77}, "structure": {"cell": {"a": 4.257, "c": 10.682}, "sites": [["La", "2g", 0, 0.5, 0.2418], ["Ir", "1a", 0, 0, 0], ["Ir", "1b", 0.5, 0.5, 0], ["Ir", "2g", 0, 0.5, 0.6421], ["Sn", "1c", 0.5, 0.5, 0.5], ["As", "1d", 0, 0, 0.5], ["As", "2g", 0, 0.5, 0.8681]], "relaxed_in": "r²SCAN", "before_relaxation": {"source": "a calculated one from the Alexandria database", "space_group": "P-4m2", "cell": {"a": 4.266, "c": 10.824}, "sites": [["La", "2g", 0, 0.5, 0.242], ["Ir", "1a", 0, 0, 0], ["Ir", "1b", 0.5, 0.5, 0], ["Ir", "2g", 0, 0.5, 0.6441], ["Sn", "1c", 0.5, 0.5, 0.5], ["As", "1d", 0, 0, 0.5], ["As", "2g", 0, 0.5, 0.8685]]}}, "notes_on_the_results": {"notes": ["Through its 6 As, La shares faces with 2 La, edges with 2 La, 9 Ir and 2 Sn, and corners with 8 La (La–As–La 129 to 137°), 10 Ir and 4 Sn. Through their 4 As, Ir1 and Ir2 each share edges with 4 La and 4 Ir, and corners with 8 La and 8 Ir (Ir–As–Ir 113 to 123°). Through its 3 As, Ir3 shares edges with 5 La and 2 Sn, and corners with 2 La, 10 Ir (Ir–As–Ir 109 to 123°) and 4 Sn. Through its 4 As, Sn shares edges with 4 La, 4 Ir and 4 Sn, and corners with 8 La, 8 Ir and 4 Sn (Sn–As–Sn 180°).", "The formation energy is relative to double hcp La, fcc Ir, grey Sn and black As (not its usual form).", "No lower state came from starting with parallel or opposed spins."]}, "run_times": {"relaxation_and_ground_state": ["The learned potential PET-MAD, first guess at the structure, which DFT may not use (10 atoms): 14 s on 4 vCPUs (Intel Xeon).", "Our DFT code, r²SCAN single point, 11 runs (10 atoms): from 12 s (192 k-points, light settings) to 39 s (192 k-points, spin-polarised, light settings) on 4 vCPUs (AMD EPYC), summing to 4.2 min.", "Our DFT code, r²SCAN single point, 2 runs (20 atoms, spin-polarised, light settings): 15 s (96 k-points) and 17 s (98 k-points) on 16 vCPUs (AMD EPYC).", "Our DFT code, r²SCAN relaxation (10 atoms, 196 k-points, 6 steps): 42 s on 4 vCPUs (AMD EPYC).", "Our DFT code, r²SCAN relaxation (10 atoms, 432 k-points, 5 steps): 19 s on 16 vCPUs (AMD EPYC).", "Our DFT code, r²SCAN single point with band energies (10 atoms, 256 k-points, bands at 115 k-points): 16 s on 16 vCPUs (AMD EPYC).", "Our DFT code, r²SCAN single point with density of states (10 atoms, 147 k-points, 1,176-point k-mesh for the density of states): 13 s on 16 vCPUs (AMD EPYC).", "Our DFT code, r²SCAN+SOC single point with density of states (10 atoms, 147 k-points, 1,176-point k-mesh for the density of states): 42 s on 16 vCPUs (AMD EPYC).", "Together these used 53 vCPU-minutes."]}}